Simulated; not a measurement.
{"formula": "Cu3PSe4", "space_group": "I-42m", "property": "surface energy and band edges", "of": {"face": "(1 1 0)", "terminations": ["CuPSe2, with Se at 1.86 Å beneath it as cut", "Se, with 2 Cu at 0.08 Å beneath it as cut"]}, "method": {"name": "r²SCAN on a slab, with HSE06 for the band edges that are marked so", "program": "dft", "known_error": "In our tests on ten faces, ionisation energies were on average 0.4 eV off in HSE06 and 0.8 in r²SCAN, and up to 1.1 and 1.7 too low (MgO), and seven faces' affinities 0.3 and 0.4 eV off on average, and up to 0.9 and 1.2; the surface energy is untested."}, "notes": ["The band edges given are the crystal's own.", "Broken P–Se bonds may be left dangling, and a face that rebonds can have a far lower energy and other band edges.", "The surface stress is rough: in our test on one face of a metal, it went from 0.8 to 1.9 N/m with the mesh and the thickness.", "The cut breaks 7.1 Cu–Se (2.38 to 2.43 Å) and 2.4 P–Se (2.29 Å) bonds per nm², for the two new faces together.", "The slab's two sides differ, so its energy and stress are their means, and any pair of numbers is in the order of the terminations.", "The slab is bare and stoichiometric. A learned potential (PET-OMat) chose its cut and starting positions, from which r²SCAN relaxed it, with its middle held. A reconstruction may have been missed.", "The remaining notes are on the crystal's structure and ground state.", "r²SCAN puts Cu's and Ag's filled d levels too high, so such a compound's gap is typically 0.6 to 1.1 eV too narrow, and can close."], "caution": "Some of these results are doubtful; see the notes after them.", "structure": {"cell": {"a": 5.497, "c": 10.826}, "sites": [["Cu", "2a", 0, 0, 0], ["Cu", "4d", 0, 0.5, 0.25], ["P", "2b", 0, 0, 0.5], ["Se", "8i", 0.239, 0.239, 0.3767]], "relaxed_in": "r²SCAN", "starting_structure": "a calculated one from the Open Quantum Materials Database", "slab": {"atoms": 40, "thickness_A": 19.4, "surface_cell": {"a": 6.66, "b": 6.66, "gamma": 108.6}}}, "values": {"mean_surface_energy_J_per_m2": 0.34, "ionisation_energy_eV": [5.61, 5.55], "electron_affinity_eV": [5.33, 5.27], "ionisation_energy_hse06_eV": [6.07, 6.06], "electron_affinity_hse06_eV": [5.11, 5.1], "work_function_eV": [5.61, 5.55], "mean_tensile_surface_stress_averaged_over_directions_N_per_m": 1.2, "outer_atoms_move_out_from_slab_middle_A": [{"Se": 0.13, "P": 0.06, "Cu": -0.51}, {"Se": 0.42}]}, "ground_state": {"method": "r²SCAN", "program": "dft", "energy_above_hull_meV_per_atom": 0, "magnetic_order": "none"}, "notes_on_the_results": {"notes": ["The slab has no gap, because its faces have states of their own or charge passes between them. Moments or a larger reconstruction could open a gap and lower the energy.", "HSE06 was run on a mesh that is coarse for a slab with no gap, so its band edges are less sure."]}, "run_times": {"this_property": ["The learned potential PET-OMat, first guess at the structure, which DFT may not use (8 atoms): 10 s on 4 vCPUs (AMD EPYC).", "The learned potential PET-OMat, screening and relaxations of candidate slabs, 3 runs (at most 128 atoms): from 44 s (1 face) to 5.5 min (13 faces) on 16 vCPUs, summing to 7.5 min.", "r²SCAN single point, 14 runs (cell with vacuum): from 20 s (48 atoms, 6 k-points) to 2.2 min (80 atoms, 15 k-points) on 16 vCPUs (AMD EPYC), summing to 16 min.", "r²SCAN single point, 10 runs: from 23 s (24 atoms, 9 k-points, cell with vacuum) to 3.0 min (8 atoms, 1,260 k-points) on 4 vCPUs (AMD EPYC), summing to 11 min.", "r²SCAN relaxation in a fixed cell, 9 runs (cell with vacuum): from 22 s (24 atoms, 25 k-points, 4 steps) to 4.1 min (80 atoms, 12 k-points, 6 steps) on 16 vCPUs (AMD EPYC), summing to 14 min.", "HSE06 single point with band energies (8 atoms, 5×5×5 k-mesh, bands at 3 k-points): 42 s on 16 vCPUs (AMD EPYC).", "HSE06 single point (8 atoms, 5×5×5 k-mesh): 34 s on 16 vCPUs (AMD EPYC).", "r²SCAN single point with band energies, 2 runs (8 atoms, bands at 1 k-point): 11 s (5×5×5 k-mesh) and 13 s (147 k-points) on 4 vCPUs (AMD EPYC).", "r²SCAN single point with band energies, 3 runs (cell with vacuum): from 72 s (32 atoms, 36 k-points, bands at 28 k-points) to 4.3 min (80 atoms, 18 k-points, bands at 18 k-points) on 16 vCPUs, summing to 9.8 min.", "HSE06 single point, 4 runs (cell with vacuum): from 45 s (24 atoms, 9 k-points) to 3.8 min (48 atoms, 6 k-points) on 16 vCPUs (AMD EPYC), summing to 11 min.", "Together these used 17 vCPU-hours.", "These runs were for 5 cuts of its faces together."]}}